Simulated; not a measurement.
{"subject": "SnO₂ with Hf on 4.17% of the Sn sites (1.1×10²¹ cm⁻³)", "series": ["Dopants on 4.17% of the Sn sites of SnO₂ (1.1×10²¹ cm⁻³)", "Hf on Sn in SnO₂"], "host": {"name": "SnO₂", "space_group": "P4_2/mnm", "conventional_vectors_ang": {"a": [4.759, 0.0, 0.0], "b": [0.0, 4.759, 0.0], "c": [0.0, 0.0, 3.201]}, "about": "Its lattice was relaxed beforehand in our DFT code, with r²SCAN.", "conduction_edge_at": "Γ", "valence_edge_at": "Γ"}, "cell": {"about": "One neutral dopant in a periodic cell with the undoped lattice, so the dopants form an ordered array, all of them substitutional, with no pairs, clusters or compensating defects. It doesn't show whether so much can be dissolved, or how much of it would be active in a real sample. In particular, one neutral dopant can't form a negative DX centre by taking another's electron.", "formula": "Sn23O48Hf", "nearest_dopants_apart_ang": 9.5, "vectors_ang": [[0.0, 9.519, 0.0], [-9.519, 0.0, 0.0], [4.759, 4.759, 9.603]]}, "structure": {"method": "r²SCAN in VASP 6.6.1 (our patched build), on a k-mesh of 3×3×3, through Γ, with our own optimiser. PBEsol first relaxed 6 starts with no symmetry in a cell of 72 atoms: the dopant on its site, with its neighbours moved out or in, with a bond broken in either of two ways, and shaken. r²SCAN then relaxed the lowest few there, each with the symmetry that it nearly had, and the best once more with no symmetry and a bond stretched. A form with less symmetry is taken only if it's lower by about 0.03 eV. In r²SCAN, a dopant whose valence differs from the replaced atom's began with a moment, and unless one is given lost it, or was lower without it. A hybrid's own relaxation, which wasn't run, might trap a carrier that this leaves free.", "site": "Sn site, beside 6 O", "point_group": "mmm", "keeps_the_site's_symmetry": true, "dopant's_move_ang": 0.0, "bonds_ang": ["O 2.068", "O 2.068", "O 2.071", "O 2.071", "O 2.071", "O 2.071"], "the_replaced_atom's_bonds_ang": ["O 2.058", "O 2.058", "O 2.067", "O 2.067", "O 2.067", "O 2.067"], "atoms_near_the_dopant_ang": ["Hf 0.000 0.000 0.000", "O 1.463 1.462 0.000", "O -1.462 -1.462 0.000", "O -0.927 0.927 1.603", "O -0.927 0.927 -1.603", "O 0.927 -0.927 1.603", "O 0.927 -0.927 -1.603", "Sn 0.000 0.000 -3.206", "Sn 0.000 0.000 3.206", "O -3.302 1.454 0.000", "O -1.454 3.302 0.000", "O 1.454 -3.302 0.000", "O 3.302 -1.454 0.000", "Sn -2.380 2.380 1.604", "Sn -2.380 2.380 -1.604", "Sn 2.380 -2.380 1.604", "Sn 2.380 -2.380 -1.604", "Sn 2.385 2.385 1.599", "Sn 2.385 2.385 -1.599", "Sn -2.385 -2.385 1.599", "Sn -2.385 -2.385 -1.599", "O 1.455 1.455 -3.197", "O -1.455 -1.455 3.198", "O -1.455 -1.455 -3.197", "O 1.455 1.455 3.198"]}, "lattice_strain": {"method": "r²SCAN in VASP 6.6.1 (our patched build): the doped cell's stress, less the undoped cell's and corrected for the plane waves' cutoff and the forces left on its atoms, over the host's stiffness. This is the strain that would free the cell, to first order, averaged over the dopant's orientations. It includes the free carriers' own effect. The bands below are at the undoped lattice, and the gap's further change is the undoped host's under this strain, in r²SCAN.", "known_error": "Against measured lattices, for 17 dopants in Si, Ge, diamond, GaAs, GaSb and two oxides, the median error in the strain over the dopants' density was 0.25 Å³, or 9%, with every sign right, which passed our check. In those oxides, Nb's in SrTiO₃ was 1% too large, and Sn's in In₂O₃ 37% too small. It has no layered host.", "mean_linear_strain_percent": 0.04, "by_axis_percent": {"across c": 0.054, "along c": 0.012}, "linear_strain_over_the_dopants'_density_ang3": 0.35, "gap's_further_change_eV": -0.013}, "bands": {"method": "Each method is a self-consistent run in VASP 6.6.1 (our patched build) on the structure above, with a Gaussian smearing of 0.08 eV and no spin–orbit coupling. Our own script unfolds its orbitals by projecting them on the host's Bloch states. A doped cell's band edge is where most of the weight of the host's edge state has gone, so the dopant's own states may lie in the gap beyond it. Where the dopant splits degenerate states, an edge or valley is the mean of those that fold onto one k-point of the cell. Changes are from the same cell with no dopant, and an edge's own shift is against the mean potential at the cores of the host's atoms beyond the dopant's neighbours. A share on an atom is that of the weight within all the atoms' spheres. Carriers count as free where over half of their orbital (or 35%, if that gives a whole number of them) lies on the host's few states nearest the edge, or nearly all on its nearest dozen, and the edge itself holds some. Two filled orbitals that share one such state evenly count as one. The plane waves reach 430 eV, with the PAW files Hf_pv, O_GW and Sn_d. The array folds host states near the conduction edge onto each other, and the dopant's self-consistent potential mixes them. The scattering potential is the root-mean-square matrix element between those that first become nearly level, about 1.50 eV from the edge and 0.65 Å⁻¹ apart, times the cell's volume. Where a second band is nearly level at the same wavevector, the mean includes the element with it too, which may be zero by symmetry. In the Born approximation the rate of scattering between them goes as its square. It isn't a mobility, and says nothing of scattering between other states. It's left out where the dopant mixes them strongly with further levels. Levels are from the doped cell's valence edge, and their ranges are over the k-points that were run. The dopant's own are the states with over a quarter of their weight on it, within the energies that were looked at.", "known_error": "For 11 isovalent dopants in tetrahedral hosts and In₂O₃, HSE06's change of gap, with the lattice free, always had the measured sign, and a median error of 0.02 eV, or 18% (15 to 34% in the meta-GGAs). It missed our check on the differences between one host's dopants. In our tests on F in ZnO and Al in Si, a cutoff of 620 eV with finer grids moved the meta-GGAs' change of gap, Fermi level and mass by at most 1%. For Al in 54 atoms of Si, a finer k-mesh moved HSE06's by 3%, 1% and under 1%. The array's shape matters. For 147 dopants in two shapes of cell, scaled to one concentration, r²SCAN's change of gap differed by a median of 0.012 eV (28% of it), and for one in ten by over 0.04 eV, or more than its own size.", "HSE06, a screened hybrid": {"k_mesh": "2×2×2, shifted off Γ", "spin": "It was run without spin.", "outcome": "It gives no free carriers.", "undoped_gap_eV": 2.828, "gap_change_eV": 0.155, "conduction_edge": {"shift_eV": 0.162, "weight_kept_percent": 96, "on_the_dopant_percent": 0.8}, "valence_edge": {"shift_eV": 0.006, "weight_kept_percent": 100, "on_the_dopant_percent": 0.0}, "gap_between_the_cell's_filled_and_empty_bands_at_the_k_points_run_eV": 2.983, "conduction_band_at_the_level_that_one_electron_for_each_dopant_would_reach": {"slope_over_the_undoped_band's": 0.96, "with_only_the_seven_nearest_put_down_to_the_array": 0.96, "with_the_array's_own_slowing": 0.94, "weight_kept_percent": 97, "on_the_dopant_percent": 0.5, "mostly_in_its_shell": "s", "on_the_replaced_atom_when_undoped_percent": 2.3}, "scattering_potential_for_electrons_eV_ang3": 66.0, "dopant's_own_levels": [{"shell": "d", "lies": "in the conduction band", "mean_eV": 6.04, "range_eV": [6.03, 6.06], "filled_percent": 0, "on_the_dopant_percent": 34}], "energies_looked_at_eV": [-1.2, 6.5]}, "r²SCAN, a meta-GGA": {"k_mesh": "4×4×4, shifted off Γ", "spin": "It was run without spin.", "outcome": "It gives no free carriers.", "undoped_gap_eV": 1.787, "gap_change_eV": 0.158, "conduction_edge": {"shift_eV": 0.159, "weight_kept_percent": 96, "on_the_dopant_percent": 0.9}, "valence_edge": {"shift_eV": 0.0, "weight_kept_percent": 100, "on_the_dopant_percent": 0.0}, "gap_between_the_cell's_filled_and_empty_bands_at_the_k_points_run_eV": 1.946, "conduction_band_at_the_level_that_one_electron_for_each_dopant_would_reach": {"slope_over_the_undoped_band's": 0.96, "with_only_the_seven_nearest_put_down_to_the_array": 0.96, "with_the_array's_own_slowing": 0.94, "weight_kept_percent": 97, "on_the_dopant_percent": 0.5, "mostly_in_its_shell": "s", "on_the_replaced_atom_when_undoped_percent": 2.2}, "scattering_potential_for_electrons_eV_ang3": 61.0, "dopant's_own_levels": [{"shell": "d", "lies": "in the conduction band", "mean_eV": 4.94, "range_eV": [4.72, 5.24], "filled_percent": 0, "on_the_dopant_percent": 36}], "energies_looked_at_eV": [-1.2, 5.4]}, "TASK, a meta-GGA made for band gaps": {"k_mesh": "4×4×4, shifted off Γ", "spin": "It was run without spin.", "outcome": "It gives no free carriers.", "undoped_gap_eV": 2.653, "gap_change_eV": 0.161, "conduction_edge": {"shift_eV": 0.16, "weight_kept_percent": 96, "on_the_dopant_percent": 0.8}, "valence_edge": {"shift_eV": -0.001, "weight_kept_percent": 100, "on_the_dopant_percent": 0.0}, "gap_between_the_cell's_filled_and_empty_bands_at_the_k_points_run_eV": 2.814, "conduction_band_at_the_level_that_one_electron_for_each_dopant_would_reach": {"slope_over_the_undoped_band's": 0.96, "with_only_the_seven_nearest_put_down_to_the_array": 0.96, "with_the_array's_own_slowing": 0.94, "weight_kept_percent": 96, "on_the_dopant_percent": 0.5, "mostly_in_its_shell": "s", "on_the_replaced_atom_when_undoped_percent": 2.3}, "scattering_potential_for_electrons_eV_ang3": 68.0, "dopant's_own_levels": [{"shell": "d", "lies": "in the conduction band", "mean_eV": 5.83, "range_eV": [5.66, 6.12], "filled_percent": 0, "on_the_dopant_percent": 34}], "energies_looked_at_eV": [-1.2, 6.3]}, "LAK, a meta-GGA made for gaps and bonding": {"k_mesh": "4×4×4, shifted off Γ", "spin": "It was run without spin.", "outcome": "It gives no free carriers.", "undoped_gap_eV": 2.197, "gap_change_eV": 0.149, "conduction_edge": {"shift_eV": 0.15, "weight_kept_percent": 96, "on_the_dopant_percent": 0.8}, "valence_edge": {"shift_eV": 0.001, "weight_kept_percent": 100, "on_the_dopant_percent": 0.0}, "gap_between_the_cell's_filled_and_empty_bands_at_the_k_points_run_eV": 2.347, "conduction_band_at_the_level_that_one_electron_for_each_dopant_would_reach": {"slope_over_the_undoped_band's": 0.96, "with_only_the_seven_nearest_put_down_to_the_array": 0.96, "with_the_array's_own_slowing": 0.94, "weight_kept_percent": 97, "on_the_dopant_percent": 0.5, "mostly_in_its_shell": "s", "on_the_replaced_atom_when_undoped_percent": 2.3}, "scattering_potential_for_electrons_eV_ang3": 62.0, "dopant's_own_levels": [{"shell": "d", "lies": "in the conduction band", "mean_eV": 5.24, "range_eV": [5.05, 5.54], "filled_percent": 0, "on_the_dopant_percent": 40}], "energies_looked_at_eV": [-1.2, 5.8]}, "agreement": "The methods agree on the number of free carriers. At the undoped lattice the gap widens in HSE06, r²SCAN, TASK and LAK."}, "run_times": ["PBEsol relaxation of a doped cell in VASP, 6 runs (72 atoms): 264 to 1,118 s each on 8 vCPUs (AMD EPYC, Intel Xeon).", "r²SCAN relaxation of a doped cell in VASP, 3 runs (72 atoms): 933 to 2,351 s each on 32 vCPUs (AMD EPYC).", "r²SCAN stress of the doped cell in VASP (72 atoms): 1,048 s on 32 vCPUs (AMD EPYC).", "r²SCAN stress of the undoped cell in VASP (72 atoms): 1,057 s on 32 vCPUs (AMD EPYC).", "r²SCAN bands of the doped cell in VASP (72 atoms): 700 s on 32 vCPUs (AMD EPYC).", "r²SCAN bands of the undoped cell in VASP (72 atoms): 1,164 s on 32 vCPUs (AMD EPYC).", "TASK bands of the doped cell in VASP (72 atoms): 1,081 s on 32 vCPUs (Intel Xeon).", "TASK bands of the undoped cell in VASP (72 atoms): 666 s on 32 vCPUs (AMD EPYC).", "LAK bands of the doped cell in VASP (72 atoms): 906 s on 32 vCPUs (Intel Xeon).", "LAK bands of the undoped cell in VASP (72 atoms): 1,071 s on 32 vCPUs (Intel Xeon).", "HSE06 bands of the doped cell in VASP (72 atoms): 7,726 s on 32 vCPUs (AMD EPYC).", "HSE06 bands of the undoped cell in VASP (72 atoms): 6,934 s on 32 vCPUs (AMD EPYC)."]}